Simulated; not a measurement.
{"series": "A free film of a compound in the phase monoclinic (P2₁/c) with (110) faces, 8 layers of cations thick, at +3% biaxial strain, bare", "what_changes": "the compound", "about": "These values are gathered from the members' own records, and the series may have further members that aren't given here. A pair of members is compared in the methods that have both. The methods disagree on it if two put it in opposite orders, each by more than any stated margin, and it's otherwise too close to tell if one is within that margin. Signs are counted likewise. A percentage is null where the mean size is within the margin. Agreement between methods doesn't show that they're right.", "quantities": [{"quantity": "the mean surface energy of its two faces, in J/m²", "methods_and_checks": ["Single points, in VASP unless another code is named, on r²SCAN+rVV10 structures that the learned potential PET-MAD searched, at 0 K with static nuclei. One-shot HSE06 is HSE06's energy and levels on r²SCAN+rVV10's orbitals, without self-consistency. r²SCAN+rVV10's bare surface energies, as means over Wulff shapes, against 17 measured on oxides, nearly all by calorimetry on powders: 28% off on average (our mark is 25%), and 7 are too large in size; the changes between them are 79% off (mark 50%), and 37 of 49 go the right way. This missed our marks. The measurements disagree too: monoclinic ZrO2 has 3.45 J/m² by its heat of solution (Radha et al., 2009), and 1.93 by that of adsorbing water (Drazin and Castro, 2015). r²SCAN+rVV10's shifts of the outer atoms, against 18 from diffraction on TiO2, Al2O3, MgO and ZnO: 64% off on average (our mark is 40%), and 12 are too large in size; 16 of 18 have the right sign. This missed our marks. A search with twice the effort, from another seed, found a lower form, by over 0.02 J/m², in 0 of 40 bare films that keep their phase. The largest gain was 0.00 J/m², or 0% of their mean surface energy. The records give the forms so found, but a film with no such start may have missed as much."], "members": [{"member": "HfO2", "r²SCAN+rVV10": 1.787, "r²SCAN": 1.565, "PBEsol": 1.438, "LDA": 1.618, "one-shot HSE06": 1.428, "HSE06": 1.423}, {"member": "ZrO2", "r²SCAN+rVV10": 1.604, "r²SCAN": 1.4, "PBEsol": 1.288, "LDA": 1.473, "one-shot HSE06": 1.293, "HSE06": 1.292}, {"member": "Hf0.5Zr0.5O2", "r²SCAN+rVV10": 1.693, "r²SCAN": 1.48, "PBEsol": 1.362, "LDA": 1.544, "one-shot HSE06": 1.359, "HSE06": 1.356}], "agreement": {"margin": 0.02, "all methods": {"on_each_member's_sign": {"agree": 3, "disagree": 0}, "on_each_pair's_order": {"agree": 3, "disagree": 0}}, "r²SCAN against r²SCAN+rVV10": {"on_each_member's_sign": {"agree": 3, "disagree": 0}, "on_each_pair's_order": {"agree": 3, "disagree": 0}, "mean_difference": -0.213, "mean_absolute_difference_as_percent_of_the_mean_size": 12.6, "mean_absolute_difference_in_changes_between_members_as_percent_of_their_mean_size": 9.8}, "PBEsol against r²SCAN+rVV10": {"on_each_member's_sign": {"agree": 3, "disagree": 0}, "on_each_pair's_order": {"agree": 3, "disagree": 0}, "mean_difference": -0.332, "mean_absolute_difference_as_percent_of_the_mean_size": 19.6, "mean_absolute_difference_in_changes_between_members_as_percent_of_their_mean_size": 18.0}, "LDA against r²SCAN+rVV10": {"on_each_member's_sign": {"agree": 3, "disagree": 0}, "on_each_pair's_order": {"agree": 3, "disagree": 0}, "mean_difference": -0.15, "mean_absolute_difference_as_percent_of_the_mean_size": 8.8, "mean_absolute_difference_in_changes_between_members_as_percent_of_their_mean_size": 20.8}, "one-shot HSE06 against r²SCAN+rVV10": {"on_each_member's_sign": {"agree": 3, "disagree": 0}, "on_each_pair's_order": {"agree": 3, "disagree": 0}, "mean_difference": -0.335, "mean_absolute_difference_as_percent_of_the_mean_size": 19.7, "mean_absolute_difference_in_changes_between_members_as_percent_of_their_mean_size": 26.2}, "HSE06 against r²SCAN+rVV10": {"on_each_member's_sign": {"agree": 3, "disagree": 0}, "on_each_pair's_order": {"agree": 3, "disagree": 0}, "mean_difference": -0.338, "mean_absolute_difference_as_percent_of_the_mean_size": 19.9, "mean_absolute_difference_in_changes_between_members_as_percent_of_their_mean_size": 28.4}}}, {"quantity": "the film's energy over the compound's usual crystal, in meV per cation", "methods_and_checks": ["Single points, in VASP unless another code is named, on r²SCAN+rVV10 structures that the learned potential PET-MAD searched, at 0 K with static nuclei. One-shot HSE06 is HSE06's energy and levels on r²SCAN+rVV10's orbitals, without self-consistency. r²SCAN+rVV10's bare surface energies, as means over Wulff shapes, against 17 measured on oxides, nearly all by calorimetry on powders: 28% off on average (our mark is 25%), and 7 are too large in size; the changes between them are 79% off (mark 50%), and 37 of 49 go the right way. This missed our marks. The measurements disagree too: monoclinic ZrO2 has 3.45 J/m² by its heat of solution (Radha et al., 2009), and 1.93 by that of adsorbing water (Drazin and Castro, 2015). r²SCAN+rVV10's shifts of the outer atoms, against 18 from diffraction on TiO2, Al2O3, MgO and ZnO: 64% off on average (our mark is 40%), and 12 are too large in size; 16 of 18 have the right sign. This missed our marks. A search with twice the effort, from another seed, found a lower form, by over 0.02 J/m², in 0 of 40 bare films that keep their phase. The largest gain was 0.00 J/m², or 0% of their mean surface energy. The records give the forms so found, but a film with no such start may have missed as much."], "members": [{"member": "HfO2", "r²SCAN+rVV10": 628.8, "r²SCAN": 544.9, "PBEsol": 514.0, "LDA": 609.2, "one-shot HSE06": 505.8, "HSE06": 503.9}, {"member": "ZrO2", "r²SCAN+rVV10": 573.5, "r²SCAN": 495.3, "PBEsol": 479.5, "LDA": 573.0, "one-shot HSE06": 473.9, "HSE06": 472.9}, {"member": "Hf0.5Zr0.5O2", "r²SCAN+rVV10": 601.1, "r²SCAN": 519.9, "PBEsol": 496.8, "LDA": 591.3, "one-shot HSE06": 489.6, "HSE06": 488.1}], "agreement": {"margin": 3.0, "all methods": {"on_each_member's_sign": {"agree": 3, "disagree": 0}, "on_each_pair's_order": {"agree": 3, "disagree": 0}}, "r²SCAN against r²SCAN+rVV10": {"on_each_member's_sign": {"agree": 3, "disagree": 0}, "on_each_pair's_order": {"agree": 3, "disagree": 0}, "mean_difference": -81.1, "mean_absolute_difference_as_percent_of_the_mean_size": 13.5, "mean_absolute_difference_in_changes_between_members_as_percent_of_their_mean_size": 10.3}, "PBEsol against r²SCAN+rVV10": {"on_each_member's_sign": {"agree": 3, "disagree": 0}, "on_each_pair's_order": {"agree": 3, "disagree": 0}, "mean_difference": -104.0, "mean_absolute_difference_as_percent_of_the_mean_size": 17.4, "mean_absolute_difference_in_changes_between_members_as_percent_of_their_mean_size": 37.6}, "LDA against r²SCAN+rVV10": {"on_each_member's_sign": {"agree": 3, "disagree": 0}, "on_each_pair's_order": {"agree": 3, "disagree": 0}, "mean_difference": -9.97, "mean_absolute_difference_as_percent_of_the_mean_size": 1.7, "mean_absolute_difference_in_changes_between_members_as_percent_of_their_mean_size": 34.5}, "one-shot HSE06 against r²SCAN+rVV10": {"on_each_member's_sign": {"agree": 3, "disagree": 0}, "on_each_pair's_order": {"agree": 3, "disagree": 0}, "mean_difference": -111.0, "mean_absolute_difference_as_percent_of_the_mean_size": 18.5, "mean_absolute_difference_in_changes_between_members_as_percent_of_their_mean_size": 42.3}, "HSE06 against r²SCAN+rVV10": {"on_each_member's_sign": {"agree": 3, "disagree": 0}, "on_each_pair's_order": {"agree": 3, "disagree": 0}, "mean_difference": -113.0, "mean_absolute_difference_as_percent_of_the_mean_size": 18.8, "mean_absolute_difference_in_changes_between_members_as_percent_of_their_mean_size": 43.9}}}, {"quantity": "the film's gap, in eV", "methods_and_checks": ["Single points, in VASP unless another code is named, on r²SCAN+rVV10 structures that the learned potential PET-MAD searched, at 0 K with static nuclei. One-shot HSE06 is HSE06's energy and levels on r²SCAN+rVV10's orbitals, without self-consistency. The crystals' ionisation energies in HSE06, one-shot or self-consistent, against 9 from photoemission on oxides and GaN: 7% off on average (our mark is 10%), and 3 are too large in size; the changes between them are 71% off (mark 50%), and 24 of 27 go the right way. This missed our marks. A search with twice the effort, from another seed, found a lower form, by over 0.02 J/m², in 0 of 40 bare films that keep their phase. The largest gain was 0.00 J/m², or 0% of their mean surface energy. The records give the forms so found, but a film with no such start may have missed as much. One-shot gaps are wider than self-consistent ones by 10% in TiO2, 32% in CeO2, and within 5% of them in our other compounds that had both."], "members": [{"member": "HfO2", "r²SCAN+rVV10": 4.3, "one-shot HSE06": 5.32, "HSE06": 5.19}, {"member": "ZrO2", "r²SCAN+rVV10": 4.22, "one-shot HSE06": 5.35, "HSE06": 5.2}, {"member": "Hf0.5Zr0.5O2", "r²SCAN+rVV10": 4.19, "one-shot HSE06": 5.26, "HSE06": 5.12}], "agreement": {"margin": 0.05, "all methods": {"on_each_member's_sign": {"agree": 3, "disagree": 0}, "on_each_pair's_order": {"agree": 1, "disagree": 0, "too_close_to_tell": 2}}, "one-shot HSE06 against r²SCAN+rVV10": {"on_each_member's_sign": {"agree": 3, "disagree": 0}, "on_each_pair's_order": {"agree": 1, "disagree": 0, "too_close_to_tell": 2}, "mean_difference": 1.07, "mean_absolute_difference_as_percent_of_the_mean_size": 25.3, "mean_absolute_difference_in_changes_between_members_as_percent_of_their_mean_size": 100.0}, "HSE06 against r²SCAN+rVV10": {"on_each_member's_sign": {"agree": 3, "disagree": 0}, "on_each_pair's_order": {"agree": 1, "disagree": 0, "too_close_to_tell": 2}, "mean_difference": 0.933, "mean_absolute_difference_as_percent_of_the_mean_size": 22.0, "mean_absolute_difference_in_changes_between_members_as_percent_of_their_mean_size": 81.8}}}, {"quantity": "the crystal's ionisation energy through the film's faces, as their mean, in eV", "methods_and_checks": ["Single points, in VASP unless another code is named, on r²SCAN+rVV10 structures that the learned potential PET-MAD searched, at 0 K with static nuclei. One-shot HSE06 is HSE06's energy and levels on r²SCAN+rVV10's orbitals, without self-consistency. The crystals' ionisation energies in HSE06, one-shot or self-consistent, against 9 from photoemission on oxides and GaN: 7% off on average (our mark is 10%), and 3 are too large in size; the changes between them are 71% off (mark 50%), and 24 of 27 go the right way. This missed our marks. A search with twice the effort, from another seed, found a lower form, by over 0.02 J/m², in 0 of 40 bare films that keep their phase. The largest gain was 0.00 J/m², or 0% of their mean surface energy. The records give the forms so found, but a film with no such start may have missed as much. One-shot gaps are wider than self-consistent ones by 10% in TiO2, 32% in CeO2, and within 5% of them in our other compounds that had both."], "members": [{"member": "HfO2", "r²SCAN+rVV10": 6.14, "one-shot HSE06": 6.87, "HSE06": 6.79}, {"member": "ZrO2", "r²SCAN+rVV10": 6.09, "one-shot HSE06": 6.82, "HSE06": 6.73}, {"member": "Hf0.5Zr0.5O2", "r²SCAN+rVV10": 6.11, "one-shot HSE06": 6.84, "HSE06": 6.76}], "agreement": {"margin": 0.05, "all methods": {"on_each_member's_sign": {"agree": 3, "disagree": 0}, "on_each_pair's_order": {"agree": 0, "disagree": 0, "too_close_to_tell": 3}}, "one-shot HSE06 against r²SCAN+rVV10": {"on_each_member's_sign": {"agree": 3, "disagree": 0}, "on_each_pair's_order": {"agree": 0, "disagree": 0, "too_close_to_tell": 3}, "mean_difference": 0.73, "mean_absolute_difference_as_percent_of_the_mean_size": 11.9, "mean_absolute_difference_in_changes_between_members_as_percent_of_their_mean_size": null}, "HSE06 against r²SCAN+rVV10": {"on_each_member's_sign": {"agree": 3, "disagree": 0}, "on_each_pair's_order": {"agree": 0, "disagree": 0, "too_close_to_tell": 3}, "mean_difference": 0.647, "mean_absolute_difference_as_percent_of_the_mean_size": 10.6, "mean_absolute_difference_in_changes_between_members_as_percent_of_their_mean_size": null}}}, {"quantity": "the mean surface stress, in N/m", "methods_and_checks": ["Single points, in VASP unless another code is named, on r²SCAN+rVV10 structures that the learned potential PET-MAD searched, at 0 K with static nuclei. One-shot HSE06 is HSE06's energy and levels on r²SCAN+rVV10's orbitals, without self-consistency. It hasn't been checked against measurements. A search with twice the effort, from another seed, found a lower form, by over 0.02 J/m², in 0 of 40 bare films that keep their phase. The largest gain was 0.00 J/m², or 0% of their mean surface energy. The records give the forms so found, but a film with no such start may have missed as much."], "members": [{"member": "HfO2", "r²SCAN+rVV10": -0.01}, {"member": "ZrO2", "r²SCAN+rVV10": -0.05}, {"member": "Hf0.5Zr0.5O2", "r²SCAN+rVV10": -0.03}]}]}